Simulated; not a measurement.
{"formula": "Hf4AgAuN2", "space_group": "Amm2", "property": "orbital make-up of the electronic states", "method": {"name": "r²SCAN, with Löwdin's projections of the states", "program": "our DFT code", "known_error": "In our tests on 61 crystals, our DFT code and VASP agreed within 0.05 eV on a centre and 1 point on a share nine times in ten, but another choice of orbitals often changes a share by 10 to 60% of itself, and typically moves a centre by 0.1 eV, or by 0.3 for an early metal's d and 0.7 for a metal's p."}, "notes": ["Our DFT code projects the states on free atoms' orbitals, made orthogonal by Löwdin's method, and our own script averages over energy, so counts and shares are approximate.", "A shell's centre is the mean energy of the middle 80% of its filled states, over all its element's atoms, and its marks are the means around their 10% and 90% points. Its count includes its share of the bonds, so a formally empty shell has one too.", "What a shell has below the lowest energy that is counted, as in the 2s bands of N, O and F, is left out, so its count can be short.", "Energies are from the Fermi level, and states are counted down to −12 eV. A shell may have gaps between its marks, so its centre is a mean and needn't be a level. Weight in a distant band can pull a mark far out, and the centre too.", "Densities of states are of both spins, and are converged to about 5%, except beside narrow peaks and in dips. Those at the Fermi level are averaged over about 0.1 eV, so beside a steep edge they take in its tail.", "The rest of the states lies in shells that aren't named, such as most elements' outer s, or in no orbital, as between the atoms. Most metals' empty p shells aren't projected on, so their neighbours' counts and shares take in part of that weight.", "These states are calculated without spin–orbit coupling, which would split Au 5d and Hf 5d."], "structure": {"cell": {"a": 4.518, "b": 3.211, "c": 17.135}, "sites": [["Hf", "2a", 0, 0, 0], ["Hf", "2a", 0, 0, 0.1794], ["Hf", "2b", 0.5, 0, 0.3972], ["Hf", "2b", 0.5, 0, 0.5775], ["Ag", "2a", 0, 0, 0.8337], ["Au", "2b", 0.5, 0, 0.7434], ["N", "2a", 0, 0, 0.59], ["N", "2b", 0.5, 0, 0.9864]], "relaxed_in": "r²SCAN", "starting_structure": "a calculated one from the Open Quantum Materials Database"}, "values": {"filled_shells": {"Hf 5d": {"electrons_per_atom": 2.8, "centre_eV": -3.03, "lower_mark_eV": -6.6, "upper_mark_eV": -0.5}, "Ag 4d": {"electrons_per_atom": 9.7, "centre_eV": -5.37, "lower_mark_eV": -6.4, "upper_mark_eV": -4.1}, "Au 5d": {"electrons_per_atom": 9.5, "centre_eV": -5.1, "lower_mark_eV": -6.3, "upper_mark_eV": -3.8}, "N 2p": {"electrons_per_atom": 4.1, "centre_eV": -5.68, "lower_mark_eV": -7.2, "upper_mark_eV": -4.1}}, "states_at_the_fermi_level_per_eV_per_atom": 0.27, "mean_states_per_eV_per_atom_in_ranges_from_the_fermi_level": {"−1.5 to 0 eV": 0.51, "−0.3 to 0 eV": 0.29, "0 to 0.3 eV": 0.27, "0 to 1.5 eV": 0.44}, "shares_at_the_fermi_level_percent": {"Hf 5d": 72, "N 2p": 4, "Au 5d": 2, "Ag 4d": 2, "the rest": 19}, "states_at_the_fermi_level_per_eV_per_atom_of_its_element": {"Hf 5d": 0.39, "Ag 4d": 0.035, "Au 5d": 0.053, "N 2p": 0.047}}, "ground_state": {"method": "r²SCAN", "program": "our DFT code", "energy_above_hull_meV_per_atom": 36, "magnetic_order": "none"}, "notes_on_the_results": {"notes": ["Within 1.5 eV of the Fermi level the density of states, per eV and atom and averaged over about 0.1 eV, is highest (0.66) at −1.25 eV. It stays above half of that from −1.73 to −0.33 eV, which reaches beyond those 1.5 eV. Within 1.5 eV of the Fermi level it is lowest (0.25) at +0.10 eV."]}, "run_times": {"this_property": ["Our DFT code, r²SCAN single point with density of states (8 atoms, 968 k-points, 6,615-point k-mesh for the density of states): 1.7 min on 16 vCPUs (AMD EPYC)."]}}